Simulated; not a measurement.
{"formula": "Y4CON2", "space_group": "I4/mmm", "property": "surface energy and work function", "of": {"face": "(0 0 1)", "terminations": ["Y2N2, with Y2CO at 2.47 Å beneath it as cut", "Y2CO, with Y2N2 at 2.47 Å beneath it as cut"]}, "method": {"name": "r²SCAN on a slab", "program": "dft", "known_error": "In our r²SCAN tests, work functions were 0.2 eV too low on average and up to 0.7 (37 faces of 16 crystals), and five elements' mean surface energies within 21% of measurement; compounds' are untested."}, "notes": ["The surface stress is rough: in our test on one face of a metal, it went from 0.8 to 1.9 N/m with the mesh and the thickness.", "The cut breaks 8.3 Y–N (2.47 Å), 4.1 Y–C (2.44 Å) and 4.1 Y–O (2.51 Å) bonds per nm², for the two new faces together.", "The slab's two sides differ, so its energy and stress are their means, and any pair of numbers is in the order of the terminations.", "The slab is bare and stoichiometric. A learned potential (PET-OMat) chose its cut and starting positions, from which r²SCAN relaxed it, with its middle held. A reconstruction may have been missed, and no other thickness was tried."], "caution": "The crystal's structure or ground state is in some doubt; see the notes after the results.", "structure": {"cell": {"a": 4.918, "c": 9.883}, "sites": [["Y", "4c", 0, 0.5, 0], ["Y", "4e", 0, 0, 0.2465], ["C", "2a", 0, 0, 0], ["O", "2b", 0, 0, 0.5], ["N", "4d", 0, 0.5, 0.25]], "relaxed_in": "r²SCAN", "starting_structure": "a calculated one from the Alexandria database", "slab": {"atoms": 24, "thickness_A": 14.8, "surface_cell": {"a": 4.92, "b": 4.92, "gamma": 90.0}}}, "values": {"mean_surface_energy_J_per_m2": 1.1, "work_function_eV": [2.39, 2.86], "mean_tensile_surface_stress_averaged_over_directions_N_per_m": 2.4, "outer_atoms_move_out_from_slab_middle_A": [{"Y": -0.04, "N": -0.11}, {"Y": -0.08, "C": -0.08, "O": -0.12}]}, "ground_state": {"method": "r²SCAN", "program": "dft", "energy_above_hull_meV_per_atom": 0, "magnetic_order": "none"}, "notes_on_the_results": {"notes": ["The remaining notes are on the crystal's structure and ground state.", "The ground state's bands, in r²SCAN, touch or overlap only slightly, and that functional can close a real gap."]}, "run_times": {"this_property": ["The learned potential PET-OMat, first guess at the structure, which DFT may not use (8 atoms): 9 s on 4 vCPUs (AMD EPYC).", "The learned potential PET-OMat, screening and relaxations of candidate slabs, 3 runs (at most 112 atoms): from 28 s (1 face) to 2.6 min (12 faces) on 16 vCPUs, summing to 3.8 min.", "r²SCAN relaxation in a fixed cell, 4 runs (cell with vacuum): from 26 s (24 atoms, 64 k-points, 5 steps) to 99 s (48 atoms, 32 k-points, 6 steps) on 16 vCPUs (Intel Xeon), summing to 3.8 min.", "r²SCAN single point, 6 runs: from 19 s (24 atoms, 121 k-points, cell with vacuum) to 71 s (8 atoms, 1,782 k-points) on 16 vCPUs, summing to 4.0 min.", "r²SCAN single point, 2 runs (8 atoms): 68 s (1,815 k-points) and 82 s (1,694 k-points) on 4 vCPUs (Intel Xeon).", "r²SCAN single point with band energies, 2 runs (bands at 18 k-points, cell with vacuum): 58 s (48 atoms, 55 k-points) and 1.8 min (40 atoms, 66 k-points) on 16 vCPUs (Intel Xeon).", "Together these used 4.0 vCPU-hours.", "These runs were for 4 cuts of its faces together."]}}